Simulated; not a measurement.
{"formula": "TlCr2V3S8", "space_group": "Cm", "property": "effective masses", "method": {"name": "r²SCAN without spin–orbit coupling or phonons, as the bare bands' conductivity masses, averaged over each edge's carriers at 300 K", "program": "The DFT code and BoltzTraP2 26.3.1", "known_error": "We have no test on magnets or on bands as narrow as its electrons', whose masses depend strongly on the functional, and whose real carriers often hop as small polarons."}, "notes": ["A carrier's mass is the harmonic mean over directions.", "The distance to the next band is the least at one k-point, among the states within 0.1 eV of the edge.", "A density-of-states mass is that of one band with both spins which would hold as many carriers.", "The moments are held in their order, which a real crystal may have lost at 300 K. Another order, even of nearly the same energy, can halve or double a heavy mass.", "Coordinates of k are in the reciprocal axes of the conventional cell.", "The remaining notes are on the crystal's structure and ground state.", "r²SCAN can choose the wrong magnetic order, or give one to a crystal that really has none."], "caution": "Some of these results are doubtful; see the notes after them.", "structure": {"cell": {"a": 17.646, "b": 3.478, "c": 8.695, "beta": 104.15}, "sites": [["Tl", "2a", 0, 0, 0], ["Cr", "2a", 0.1981, 0, 0.828], ["Cr", "2a", 0.7883, 0, 0.1621], ["V", "2a", 0.1493, 0, 0.4705], ["V", "2a", 0.4874, 0, 0.5015], ["V", "2a", 0.844, 0, 0.5161], ["S", "2a", 0.0676, 0, 0.6539], ["S", "2a", 0.2575, 0, 0.3406], ["S", "2a", 0.3228, 0, 0.0074], ["S", "2a", 0.4081, 0, 0.682], ["S", "2a", 0.5775, 0, 0.3196], ["S", "2a", 0.664, 0, 0.9832], ["S", "2a", 0.7333, 0, 0.6514], ["S", "2a", 0.9203, 0, 0.3332]], "relaxed_in": "r²SCAN", "starting_structure": "a calculated one from the Materials Project"}, "values": {"electron_mass_mₑ": 15, "electron_masses_by_direction_mₑ": {"along b": 8.0, "at 7° from a": 19, "at 7° from the normal to the ab plane": 46}, "electron_density_of_states_mass_mₑ": 10, "effective_density_of_conduction_states_at_300_K_per_cm3": 8.5e+20, "conduction_bottom_at": "near k = (1, 0.24, −0.44)", "distance_to_the_next_conduction_band_of_its_spin_eV": 0.12, "distance_to_the_conduction_bottom_of_the_other_spin_eV": 0.06, "hole_mass_mₑ": 1.7, "hole_masses_by_direction_mₑ": {"along b": 1.5, "at 27° from [101]": 1.5, "at 11° from [10−1]": 2.2}, "hole_density_of_states_mass_mₑ": 1.5, "effective_density_of_valence_states_at_300_K_per_cm3": 4.4e+19, "valence_top_at": "near k = (0.84, 0, 0.2)", "distance_to_the_next_valence_band_of_its_spin_eV": 0.25, "distance_to_the_valence_top_of_the_other_spin_eV": 0.07}, "ground_state": {"method": "r²SCAN", "program": "dft", "energy_above_hull_meV_per_atom": 5, "magnetic_order": "ferrimagnetic"}, "notes_on_the_results": {"notes": ["HSE06 puts the conduction bottom at zone-boundary point k = (0.5, 0.5, 0), so the electrons' masses may differ from these.", "The gap of these bands, 0.46 eV, is well under HSE06's, 1.60, but HSE06 can overstate the gaps of such compounds, so either may be the nearer.", "The real crystal may be a metal, without these band edges.", "The remaining notes are on the crystal's structure and ground state.", "The crystal's relaxation began in space group C2/m with 14 atoms in the primitive cell, and didn't keep that symmetry.", "Against the structure on which the magnetic orders were first compared, the lowest one's relaxation shifts atoms by up to 0.14 Å.", "Without a U, the gap in r²SCAN of a compound with moments on an open d shell can be several times too narrow."]}, "run_times": {"this_property": ["r²SCAN single point with band energies, 6 runs (14 atoms, 480 k-points, spin-polarised): from 42 s (bands at 2 k-points) to 1.7 min (bands at 320 k-points) on 16 vCPUs (AMD EPYC), summing to 7.4 min.", "BoltzTraP2, band interpolation and Boltzmann transport (14 atoms, 9 bands, 547 irreducible k-points): 6 s on 4 vCPUs (AMD EPYC).", "Together these used 2.0 vCPU-hours."]}}